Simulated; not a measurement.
{"formula": "Gd6WO12", "space_group": "R-3", "property": "infrared spectrum", "method": {"name": "PBEsol+U (U = 6.2 eV on W), from the harmonic vibrations at Γ and the Born charges", "program": "dft", "known_error": "In our tests of r²SCAN on 200 measured infrared and Raman lines of 41 crystals, half of the frequencies were within 1.6% and nine in ten within 7%, soft ones worst, but no intensity was compared with a measurement; none of those tests was in PBEsol+U."}, "notes": ["By symmetry, the optical modes are 9Ag + 9Eg, seen in Raman spectra alone; and 9Au + 9Eu, seen in infrared spectra alone.", "The lines are at their harmonic, transverse frequencies. Stability away from Γ wasn't calculated. Only some are described one by one, mostly the strongest. Intensities are areas, averaged over directions and for a mole of the formula as it's written. A relative one has the largest as 100, and is null where symmetry forbids the line. Brackets give the direction of the field that is absorbed. Only the main shares of the kinetic energy are given. A line with no motion named may still stretch bonds.", "The values leave out spin–orbit coupling.", "The remaining notes are on the crystal's structure and ground state.", "In a wide-gap oxide of Ti, V, Nb, Ta, Mo or W, the gap in r²SCAN is typically 0 to 15% below the measured edge of absorption, by our tests.", "With spin–orbit coupling a gap in r²SCAN is usually too narrow, so it needn't be nearer the real one than the gap without.", "r²SCAN can choose the wrong magnetic order, or give one to a crystal that really has none."], "values": {"infrared_active_lines": 18, "strongest_line_cm-1": 300, "its_intensity_km_per_mol": 6967, "total_intensity_km_per_mol": 20241, "highest_polar_longitudinal_frequency_cm-1": 655, "lines": [{"frequency_cm-1": 84, "symmetry": "Eg", "relative_intensity": null, "raman_active": true, "kinetic_energy": "Gd 94%"}, {"frequency_cm-1": 135, "symmetry": "Eu (⊥ c)", "relative_intensity": 18, "raman_active": false, "kinetic_energy": "O 38%, Gd 36%, W 27%"}, {"frequency_cm-1": 254, "symmetry": "Au (∥ c)", "relative_intensity": 26, "raman_active": false, "kinetic_energy": "O 93%", "motion": "bends WO₆ groups"}, {"frequency_cm-1": 300, "symmetry": "Eu (⊥ c)", "relative_intensity": 100, "raman_active": false, "kinetic_energy": "O 73%, W 17%"}, {"frequency_cm-1": 306, "symmetry": "Au (∥ c)", "relative_intensity": 43, "raman_active": false, "kinetic_energy": "O 91%", "motion": "stretches Gd–O"}, {"frequency_cm-1": 387, "symmetry": "Eu (⊥ c)", "relative_intensity": 37, "raman_active": false, "kinetic_energy": "O 92%", "motion": "stretches Gd–O"}, {"frequency_cm-1": 519, "symmetry": "Eu (⊥ c)", "relative_intensity": 10, "raman_active": false, "kinetic_energy": "O 98%", "motion": "stretches Gd–O"}, {"frequency_cm-1": 548, "symmetry": "Au (∥ c)", "relative_intensity": 7, "raman_active": false, "kinetic_energy": "O 97%", "motion": "stretches Gd–O"}, {"frequency_cm-1": 562, "symmetry": "Eu (⊥ c)", "relative_intensity": 19, "raman_active": false, "kinetic_energy": "O 99%", "motion": "stretches Gd–O"}, {"frequency_cm-1": 773, "symmetry": "Ag", "relative_intensity": null, "raman_active": true, "kinetic_energy": "O 100%", "motion": "stretches W–O symmetrically"}], "all_absorbing_lines_cm-1": [94, 104, 135, 142, 164, 185, 235, 254, 300, 306, 338, 363, 381, 387, 460, 519, 548, 562], "their_relative_intensities": [0, 4, 18, 2, 4, 0, 4, 26, 100, 43, 6, 0, 5, 37, 5, 10, 7, 19]}, "structure": {"cell": {"a": 9.896, "c": 9.472}, "sites": [["Gd", "18f", 0.0441, 0.2558, 0.6448], ["W", "3a", 0, 0, 0], ["O", "18f", 0.034, 0.2242, 0.4013], ["O", "18f", 0.0386, 0.1808, 0.8893]], "relaxed_in": "r²SCAN", "starting_structure": "a calculated one from the Materials Project"}, "ground_state": {"method": "r²SCAN", "program": "dft", "energy_above_hull_meV_per_atom": 0, "magnetic_order": "antiferromagnetic"}, "notes_on_the_results": {"notes": ["Perturbation theory here doesn't take r²SCAN with spin, so the crystal was relaxed again in PBEsol+U, with a U of 6.2 eV on W. These results are for that crystal, and the structure that is given is the one from which it began. The new cell is 2.0% smaller, and its gap on the k-mesh is 2.99 eV.", "The Born charges, as means over directions and each element's atoms, are 4.03 for Gd, 7.85 for W and −2.67 for O."]}, "run_times": {"this_property": ["PBEsol+U single point (19 atoms, 54 k-points, spin-polarised): 36 s on 4 vCPUs (AMD EPYC).", "PBEsol+U single point (19 atoms, 160 k-points, spin-polarised): 36 s on 16 vCPUs (AMD EPYC).", "PBEsol+U relaxation (19 atoms, 54 k-points, spin-polarised, 8 steps): 1.9 min on 16 vCPUs (Intel Xeon).", "PBEsol+U single point with band energies, 3 runs (19 atoms, 160 k-points, spin-polarised): from 27 s (bands at 15 k-points) to 1.8 min (bands at 37 k-points) on 16 vCPUs, summing to 3.9 min.", "PBEsol+U DFPT Γ-point phonons, permittivity and Born charges with their ground state (19 atoms, 54 k-points, 96-point k-mesh for the field's response in a reduced basis, spin-polarised): 42 min on 16 vCPUs (Intel Xeon).", "Together these used 13 vCPU-hours."]}}